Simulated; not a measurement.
{"formula": "Ti3V2Al3", "space_group": "Immm", "property": "magnetic ground state among collinear orders", "method": {"name": "r²SCAN", "program": "dft", "known_error": "On metals of V to Ni other than oxides and halides in our tests, it told rightly whether a magnet has a net moment or is an antiferromagnet in 82 of 96, made strong magnets' net moments 14% too large on average, and gave moments to 13 of 22 that have no magnetic order. Its competing phases and elements may have used any of our builds. Put on one zero, their energies agreed within 0.13 meV per atom in nine of ten, but about one magnetic run in fifty ended in another state."}, "notes": ["The moments are spins alone, and a site's is that within a sphere whose radius is about 0.4 of its atom's shortest bond.", "A label such as Ti1 counts that element's sites, in the structure's order.", "Plain r²SCAN's moments in the antiferromagnetic metals that we tested were about right where the measured ones are large, but 1 to 2 μB too high where those are about 2 μB or less. Plain r²SCAN also gives moments, small or large, to many metals that have no magnetic order."], "caution": "Some of these results are doubtful; see the notes after them.", "structure": {"cell": {"a": 3.23, "b": 4.379, "c": 17.62}, "sites": [["Ti", "2a", 0, 0, 0], ["Ti", "4j", 0.5, 0, 0.3736], ["V", "4i", 0, 0, 0.2567], ["Al", "2c", 0.5, 0.5, 0], ["Al", "4j", 0.5, 0, 0.137]], "relaxed_in": "r²SCAN", "starting_structure": "a calculated one from the Alexandria database"}, "values": {"magnetic_order": "antiferromagnetic", "kind_of_order_is_decided_in_this_method": true, "net_moment_μB_per_formula_unit": 0.0, "site_moments_μB": {"Ti1": [0.36, -0.36], "Ti2": [0.06, -0.06], "V": [1.31, -1.31]}, "list_of_orders": [{"order": "the ground state's order (spins opposed in all of the V–V pairs at 2.73 Å, none at 4.38 Å and none of the Ti1–V pairs at 4.51 Å)", "energy_meV_per_magnetic_atom": -67}, {"order": "spins opposed in all of the V–V pairs at 2.73 Å, none at 4.38 Å and half of the Ti1–V pairs at 4.51 Å (0.2 μB on Ti)", "energy_meV_per_magnetic_atom": -58}, {"order": "spins opposed in half of the V–V pairs at 2.73 Å, all at 4.38 Å and all of the Ti1–V pairs at 4.51 Å (0.8 μB on V)", "energy_meV_per_magnetic_atom": -28}, {"order": "parallel spins (0.4 μB on V)", "energy_meV_per_magnetic_atom": 0}]}, "ground_state": {"method": "r²SCAN", "program": "dft", "energy_above_hull_meV_per_atom": 58}, "notes_on_the_results": {"notes": ["By their coarse meshes of k-points, the list's energies can be several meV off.", "Spins are opposed in all of the V–V pairs at 2.73 Å and in none at 3.23 Å. The spins form alternating (010) layers, 2.2 Å apart.", "This is the lowest state found from 20 collinear starts. The list's distances and energies, per V, are from rougher runs with fewer k-points, on one structure close to the final one. With the two compared states relaxed and with the full k-points, this state lies 42 meV per V below parallel spins. The list leaves out further states, from −16.4 up."]}}